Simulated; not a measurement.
{"formula": "CaAgScS3", "space_group": "P2_1/m", "property": "point defect", "of": {"defect": "Mg on Sc's site"}, "method": {"name": "HSE06 supercell at one k-point, with the atoms held where r²SCAN left them after a search in PBEsol, and corrected for its size", "program": "VASP 6.6.1, with our DFT code for the band gap and the permittivities, and pydefect 0.10.1 for the correction"}, "notes": ["Charges from +1 to −1 were calculated, in a supercell of 48 atoms whose images lie 10.0 Å apart. There, at one mean-value k-point, away from Γ, VASP relaxed nine defect structures with PBEsol, and then, with r²SCAN, the best at each charge that the defect held. A relaxation stops, often at its first step in the second functional, once it is predicted to gain under 4 meV more in the first or 8 meV in the second, and that gain is counted. One that runs out of steps may have up to 50 meV left. The size correction (after Kumagai and Oba) uses a static permittivity of 16 to 30 by axis.", "Only the nearest neighbours are listed, so longer bonds may be left out.", "The remaining notes are on the crystal's structure and ground state.", "r²SCAN puts Cu's and Ag's filled d levels too high, so such a compound's gap is typically 0.6 to 1.1 eV too narrow, and can close."], "caution": "Some of these results are doubtful; see the notes after them.", "structure": {"cell": {"a": 7.275, "b": 3.821, "c": 9.247, "beta": 106.5}, "sites": [["Ag", "2e", 0.112, 0.25, 0.0909], ["Ca", "2e", 0.26, 0.25, 0.7899], ["Sc", "2e", 0.6886, 0.25, 0.6536], ["S", "2e", 0.0659, 0.25, 0.3445], ["S", "2e", 0.567, 0.25, 0.3654], ["S", "2e", 0.6905, 0.25, 0.9583]], "relaxed_in": "r²SCAN", "starting_structure": "a calculated one from the Open Quantum Materials Database"}, "values": {"host_band_gap_eV": 1.56, "stable_charges": [0, -1], "further_charges_may_be_stable": true, "transition_levels": [{"charges": "0/-1", "above_valence_band_eV": null, "below_conduction_band_eV": null}]}, "ground_state": {"method": "r²SCAN", "program": "our DFT code", "energy_above_hull_meV_per_atom": 80, "magnetic_order": "none"}, "notes_on_the_results": {"notes": ["VASP then ran HSE06 on two of the defect's structures and on the perfect cell, with the atoms held. Those are the states that were stable in r²SCAN or might become so, and the hybrid hasn't tested any other charge. The valence-band top is the perfect cell's highest level, moved by r²SCAN's step from its k-point to the true top, and the gap of 1.6 eV is HSE06's by our DFT code.", "As the Fermi level rises through the gap, the defect's charge goes from 0 to −1. (0/−1) isn't settled: at a charge of 0, the search for a trapped hole found only one that has at most a quarter of its orbital on any one atom, and whose depth this method can't give. It isn't known whether the defect can turn positive.", "Counting from the valence-band top, the study from r²SCAN's energies, in the same gap, has (0/−1) not settled.", "At a charge of −1, it has 5 S at 2.37 to 2.72 Å and 2 Ag at 2.87 Å, where Sc had 6 S at 2.56 to 2.81 Å and 2 Ag at 3.06 Å (of which 1 S is now 3.80 Å away), and lies 0.4 Å off the site.", "These further numbers aren't settled. By HSE06's own states, at 0 and −1, (0/−1) lies 0.08 eV inside the valence band. The energy of a hole in a wide orbital depends on the cell. At its one k-point, the perfect crystal's highest filled level lies 0.44 eV below the valence-band top, and the hole gains up to 0.13 eV by exchange with itself."], "on_the_method": {"known_error": "Only two deep acceptors' levels were checked, which were 0.06 and 0.13 eV deeper than measured."}}, "run_times": {"this_property": ["Our DFT code, r²SCAN single point (12 atoms, 36 k-points): 8 s on 4 vCPUs (AMD EPYC).", "Our DFT code, HSE06 single point with band energies (12 atoms, 70 k-points, bands at 2 k-points): 2.1 min on 16 vCPUs (AMD EPYC).", "Our DFT code, r²SCAN single point with band energies (12 atoms, 80 k-points, bands at 4 k-points): 8 s on 4 vCPUs (AMD EPYC).", "Our DFT code, r²SCAN DFPT Γ-point phonons, permittivity and Born charges with their ground state (12 atoms, 96 k-points, further k-points of its own for the field's response): 1.7 min on 16 vCPUs (AMD EPYC).", "pydefect, finite-size charge corrections, 17 runs: 2 to 4 s each on 4 vCPUs (AMD EPYC), summing to 46 s.", "Its runs, timed or not, include those on the perfect crystal, and the semilocal search for the defect's structures."]}}